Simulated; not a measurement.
{"step": "HCOOH* + F* → HCOO* + HF*", "face": "Mo(321)", "about": "Part of a network of reactions for the thermal atomic layer deposition of Mo on itself. The slab was cut from the crystal at rev-vdW-DF2's lattice (a = 3.149 Å), and is 8.2 Å thick, with its lowest 45% of atoms held. It has narrow (110) terraces, between close-packed steps. In rev-vdW-DF2's tests of this slab with Cl, CO and an adatom, a finer k-mesh than the energies' moved an energy of adsorption by up to 0.02 eV (0.9%), a wider cell (where the site was the same) by 0.010 eV (0.5%), and more held layers by 0.007 eV (0.4%), where the percentages are of those energies' mean size.", "method": "Plane-wave PAW DFT in our DFT code. rev-vdW-DF2 made the structures and vibrations, from starts that learned potentials proposed, and r²SCAN+rVV10, optB88-vdW and RPBE are single points on those structures. optB88-vdW is close kin to rev-vdW-DF2, so their agreement shows little, and RPBE has no dispersion, so it binds large fragments too weakly. A star marks what is adsorbed. Each fragment is alone in its cell on a clean face, where a film that grows is crowded and rough. Energies are electronic, with no zero-point energy unless they say so. The slab is Mo66, with its lowest 30 atoms held, in a cell of 1.11 nm² by 25 Å, with a dipole correction. Its k-mesh is 2×2 shifted for structures and 3×3 for energies, which are extrapolated from a Gaussian smearing of 0.2 eV. Each energy had a search for lower electronic states. rev-vdW-DF2's also tested for a magnet, and the other methods have spin only where it found one. Wavenumbers are with the slab held still, so by the reduced mass the stretch of a bond to one of its atoms is too low, by up to about half where that atom is much the lighter. Reactants and products are each at their lowest found, and apart, from runs that aren't among those timed here. Atoms count as bonded within 1.22 times the sum of their covalent radii plus 0.1 Å, and hollows of different stacking aren't told apart.", "search": "The learned potential PET-MAD began 18 scans and 40 guesses with the bonds half made, and refined the lowest, which it also tried at 24 other places. Another learned potential climbed from 32 copies of the lowest tops. DFT tried 2 of the lowest paths, and a lower one may exist. Moves between sites and conformers are taken to be faster than the step. One calculator jumped between all these structures, which is the likely cause of any warning on its trajectory's energy.", "known_errors": ["Against 15 barriers of small molecules on Ru, Rh, Ir and NiAl, derived from measurements (three are those of functionals that match molecular beams, one of them RPBE), the mean absolute error was 0.41 eV (46% of the mean size) in rev-vdW-DF2, 0.50 (55%) in r²SCAN+rVV10, 0.35 (39%) in optB88-vdW and 0.16 (18%) in RPBE. On average rev-vdW-DF2 put the 7 from the gas 0.56 eV (77%) too low, the 5 splittings on the surface 0.29 eV (31%) too low and the 3 recombinations 0.28 eV (22%) too high. In rev-vdW-DF2, 29 differences between them of over 0.2 eV (0.87 on average) were 58% off, and 86% had the right sign. So rev-vdW-DF2 missed our pass mark (0.2 eV and 25%, with differences under 50% off and 85% right in sign). RPBE met it. Trends between faces are barely tested. No measured case had a halogen, a precursor or a large ligand, or was on Mo or a silicide.", "A random 162 steps were searched again on PET-MAD alone, about three times as hard and from another seed. In rev-vdW-DF2 its top was over 0.1 eV lower (about 14% of a typical barrier) in 24, and that much higher in 11. Only 10 of the lower ones were converged saddles that lead to the products, and those were at most 0.5 eV lower.", "As a test of the program alone, VASP made r²SCAN+rVV10 single points on the same structures for 1099 steps of smaller fragments without spin. Its barriers differed from our DFT code's by a mean 0.004 eV (0.6% of their mean size), and by at most 0.03."], "outcome": "The top is a saddle that was converged on DFT's forces, with a negative curvature along its mode. DFT relaxations from its two sides gave the structures before and after it. Those could stop at 0.05 eV/Å, so either may be a shelf and no true minimum.", "top_above_the_reactants_eV": {"rev-vdW-DF2": 0.74, "r²SCAN+rVV10": 0.86, "optB88-vdW": 0.76, "RPBE": 1.07, "range": "0.33 eV, 38% of their mean size (0.12 eV without RPBE)"}, "reaction_energy_eV": {"rev-vdW-DF2": 0.73, "r²SCAN+rVV10": 0.88, "optB88-vdW": 0.71, "RPBE": 0.61, "range": "0.27 eV, 37% of their mean size (0.17 eV without RPBE)", "signs": "agree"}, "rates": {"about": "By transition-state theory, at kT/h over the highest in free energy of the top and the two sides, with no tunnelling, diffusion or count of equivalent paths. Where two fragments meet, a constant is per site, and is to be multiplied by both coverages. The adsorbate's atoms vibrate harmonically on a rigid slab, with imaginary modes and those under 50 cm⁻¹ raised to that, which understates the entropy of what is loosely bound.", "°C": [200, 300, 400], "forward": {"rev-vdW-DF2_zero_point_change_to_the_top_eV": -0.12, "rev-vdW-DF2_prefactor_over_the_top_at_300_°C_per_s": "2.1e+12", "log10_rate_constant_per_s": {"rev-vdW-DF2": [5.8, 6.9, 7.7], "r²SCAN+rVV10": [4.4, 5.8, 6.8], "optB88-vdW": [5.6, 6.8, 7.6], "RPBE": [2.3, 4.0, 5.3], "range": [3.5, 2.9, 2.4], "range_without_RPBE": [1.4, 1.1, 0.9]}}, "backward": {"rev-vdW-DF2_zero_point_change_to_the_top_eV": -0.07, "rev-vdW-DF2_prefactor_over_the_top_at_300_°C_per_s": "1.9e+11", "log10_rate_constant_per_s": {"rev-vdW-DF2": [11.9, 11.8, 11.7], "r²SCAN+rVV10": [12.2, 12.0, 11.9], "optB88-vdW": [11.6, 11.5, 11.4], "RPBE": [7.1, 7.8, 8.3], "range": [5.1, 4.2, 3.6], "range_without_RPBE": [0.6, 0.5, 0.5]}}}, "in_rev-vdW-DF2": {"apart": {"HCOOH*": "O to 1 Mo (×2); C to 2 Mo", "F*": "F to 2 Mo", "HF*": "F to 1 Mo", "HCOO*": "O to 1 Mo (×2)"}, "along_the_path": {"before": {"eV_against_the_top_on_the_structures_mesh": -0.66, "parting_O4–H5_Å": 0.98, "forming_H5–F6_Å": 3.1, "bonded": "O to 2 Mo; C to 1 Mo; O to 1 Mo; F to 2 Mo"}, "top": {"eV_against_the_top_on_the_structures_mesh": 0.0, "parting_O4–H5_Å": 1.25, "forming_H5–F6_Å": 1.15, "bonded": "O to 2 Mo (×2); C to 2 Mo; F to 1 Mo"}, "after": {"eV_against_the_top_on_the_structures_mesh": -0.03, "parting_O4–H5_Å": 1.52, "forming_H5–F6_Å": 1.01, "bonded": "O to 2 Mo (×2); C to 2 Mo; F to 1 Mo"}}, "at_the_top": {"bonds_to_the_slab_Å": {"O1–Mo(s)": [2.18, 2.2], "C2–Mo(s)": [2.26, 2.53], "O4–Mo(s)": [2.22, 2.42], "F6–Mo(s)": [2.26]}, "own_bonds_Å": {"O1–C2": 1.38, "C2–H3": 1.1, "C2–O4": 1.42, "O4–H5": 1.25, "H5–F6": 1.15}, "bader_charge_e": -1.49, "bader_charges_e": {"O1": -1.1, "C2": 0.74, "H3": 0.07, "O4": -1.1, "H5": 0.67, "F6": -0.76}, "work_function_eV": {"clean": 4.45, "with_it": 4.47}, "d_band_centre_of_the_bonded_atoms_when_clean_eV": -0.17, "largest_move_of_a_slab_atom_Å": 0.17, "wavenumbers_cm-1": "404i 79 152 162 224 296 363 409 428 532 653 879 1017 1051 1177 1300 1340 3003", "structure_Å": "O1 0.00 0.00 1.63; C2 -1.20 -0.64 1.44; H3 -1.93 -0.47 2.25; O4 -1.15 -2.02 1.09; H5 -2.16 -2.68 1.42; F6 -3.11 -3.29 1.66; Mo(s) -0.67 1.44 0.10; Mo(s) 1.40 -0.49 0.03; Mo(s) -1.70 -0.91 -0.75; Mo(s) 0.32 -2.82 -0.66; Mo(s) -4.50 -4.09 0.06"}}, "run_times": ["a search for a fragment's poses with the learned potential PET-MAD (71 atoms): 361 s on 16 vCPUs (Intel Xeon).", "a search for a step's saddles with the learned potential PET-MAD (72 atoms): 729 s on 16 vCPUs (AMD EPYC).", "rev-vdW-DF2 search for a saddle and its ends in our DFT code, with the learned potential PET-MAD choosing the steps (72 atoms): 757 s on 16 vCPUs (Intel Xeon).", "rev-vdW-DF2 relaxation of a slab in our DFT code (66 atoms): 29 s on 16 vCPUs (AMD EPYC).", "rev-vdW-DF2 single point on a slab in our DFT code, with a search for lower electronic states, 3 runs (66 to 72 atoms): 16 to 300 s each on 16 vCPUs (AMD EPYC).", "r²SCAN+rVV10 single point on a slab in our DFT code, with a search for lower electronic states, 2 runs (66 to 72 atoms): 117 to 156 s each on 16 vCPUs (AMD EPYC).", "optB88-vdW single point on a slab in our DFT code, with a search for lower electronic states, 2 runs (66 to 72 atoms): 36 to 294 s each on 16 vCPUs (AMD EPYC, Intel Xeon).", "RPBE single point on a slab in our DFT code, with a search for lower electronic states, 2 runs (66 to 72 atoms): 34 to 106 s each on 16 vCPUs (AMD EPYC).", "searches for saddles and their ends with a learned potential, and not DFT (72 atoms): 9 s on one shared H100.", "rev-vdW-DF2 force constants of an adsorbate by finite differences in our DFT code (72 atoms): 699 s on 16 vCPUs (AMD EPYC)."]}